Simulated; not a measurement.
{"defect": "N in place of O", "place": "7.3 Å from the electrode's outer plane at interface 1, in the monoclinic HfO₂", "stack": "monoclinic HfO₂(010) between Mo(110) electrodes with 5.6 more O per nm²", "series": ["N in place of O, in a stack of monoclinic HfO₂(010) between Mo(110) electrodes with 5.6 more O per nm², by its depth"], "model": "The clean cell has 255 atoms and an area of 107 Å², with sides of 10.6 and 10.2 Å. It repeats the electrode and the oxide with no vacuum, so it's a shorted capacitor with two interfaces, whose outer planes of metal are 21.5 Å apart. The electrode is 5 atomic planes of bcc Mo(110). It's strained by +2.5% and −1.0% in the plane, to fit the oxide, which has r²SCAN's lattice. The oxide has 6 O atoms beyond its formula for each interface. From interface 1 to 2, its planes of 8 cations have 14, 16, 16, 16, 16, 16, 16 and 14 O atoms before, between and after them. The learned potential PET-MAD annealed its faces from 2200 K, with springs that kept the electrode whole and the layers from mixing. r²SCAN took the lowest of 3 such stacks, tried 14 local disturbances on it (none of the last round lowered it by over 0.06 eV), and relaxed its atoms and period. It is one model, and a real interface has many structures.", "method": "Plane-wave PAW DFT, with waves that fade out about a cutoff of 510 eV and end at 561, a shifted 2×2×1 k-mesh and 0.2 eV of Gaussian smearing, extrapolated to none. The meta-GGA r²SCAN and the screened hybrid HSE06 each relaxed all the atoms, and the meta-GGA LAK is a single point on r²SCAN's structures. Each functional's last run had a search for lower electronic states, and a free spin unless a note says otherwise. A hybrid gives the oxide the widest gap of these, and is the least suited to the metal. The learned potential PET-MAD relaxed 13 starts at this site. r²SCAN relaxed 1 of the resulting forms, and then the lowest with its ions moved as for a higher and a lower charge. HSE06 began from r²SCAN's lowest, from any near rival of another charge, and with those moves if a level lay near the Fermi level. Before r²SCAN's lowest form was chosen, another learned potential relaxed 64 distortions of the best so far, which gave no new form to try. The lattice is the clean stack's. Every formation energy includes r²SCAN's step to a 4×4×1 mesh, which is −0.00 eV. The oxide's band edges are its bulk's in the same functional, lined up by the potential at its inner atoms. The cell is neutral, so any charge on the defect comes from the electrodes, whose Fermi level sets it. Every value is for this cell's 9.4 × 10¹³ defects per cm², with no correction to a lone defect. Inside the oxide that density favours smaller charges, lowers a positive defect's levels and raises a negative one's. No value has vibrations or temperature.", "known_errors": "Against 10 measured barriers for electrons, in stacks with stoichiometric interfaces, HSE06 was 1.34 eV off on average (42% of their size), mostly too low. That failed our check, as it did no better between like cases than predicting no change. Against 8 measured barriers for electrons, in stacks with oxidised interfaces, HSE06 was 0.80 eV off on average (25% of their size), mostly too low. That failed our check, as it did no better between like cases than predicting no change. A defect's shift of the barrier had the measured sign in 9 of 9 cases in HSE06, as a median over sites, though 7 of those medians were under 0.1 eV. No formation energy or size of a shift was checked. Where this model's barriers differ from a real gate's, a defect inside the oxide can take another charge there, and its energy differs by about its charge times that. In r²SCAN, doubling the cell's area (at one k-point) lowered the formation energies of charged defects inside the oxide by 0.07 to 0.21 eV in HfO₂ (four cases, averaging 3.5% of their mean size) and by 0.4 to 0.5 eV in SiO₂ (three, 23%). It moved two in amorphous Al₂O₃ by −0.1 and +0.7 eV, the second of which had rebuilt the small cell's glass, and two at an interface by up to 0.06 eV. A harder search, from other random starts, agreed within 0.02 eV in 22 of 23 sampled cases, and lowered one O vacancy in a glass by 1.4 eV (23%). Both used only PET-MAD. Further starts from another learned potential lowered 5 of 50 cases by over 0.1 eV, by a median of 0.4 eV (19%) and up to 4.8, and the method says whether this case had those. No search annealed, so a lower form can still be missed, above all in a glass.", "conventions": "A formation energy exchanges atoms with N₂ molecules and O₂ molecules. Edges and peaks count from the Fermi level, and the near atoms' places from the defect, with z rising through the oxide from interface 1 to 2. The barrier runs from the Fermi level to the oxide's conduction edge, and HSE06's is for its own relaxed stack. The bands' shift fades towards a far electrode because the two are shorted. A peak is one in the density of Kohn–Sham states on the oxide's atoms near the defect, between −5 and +2.8 eV, and isn't a charge transition level. An orbital of both spins that lay wholly on those atoms would count as two states. The defect's charge state counts from the clean site, and is inferred from the count of electrons, the spin and the electrode's gain of Bader electrons, where those agree. Other charge states are given if they were found within 0.7 eV in r²SCAN, or 0.35 in HSE06. The electrode's gain is a tenth to four fifths of the charge, since the oxide's polarisation offsets part of it, and its outer layer can take part.", "the_site_in_the_clean_stack_in_r²SCAN": [{"atom": "O129", "bonds_angstrom": ["Hf 2.05", "Hf 2.05", "Hf 2.13"], "bader_charge": -1.34}], "formation_energy_eV": {"HSE06": 3.78, "LAK": 3.87, "r²SCAN": 3.74}, "inferred_charge_state": {"HSE06": "−1", "LAK": "−1", "r²SCAN": "−1"}, "electron_barrier_of_the_clean_interface_eV": {"HSE06": 1.67, "LAK": 1.47, "r²SCAN": 1.32}, "agreement_of_the_functionals": {"formation_energy": "the same sign in all, with a spread of 0.13 eV, or 3% of its mean size"}, "relaxed_structure": {"HSE06": {"bonds_angstrom": {"N256": {"Hf113": 1.99, "Hf137": 2.0, "Hf133": 2.06}}, "largest_move_of_a_host_atom_angstrom": {"within 5 Å": 0.12, "beyond": 0.07}, "near_atoms_angstrom": {"N256": [0.0, 0.0, 0.0], "Hf113": [-0.86, 1.0, -1.49], "Hf137": [0.06, -1.73, 1.01], "Hf133": [1.74, 0.95, 0.57], "O123": [0.57, 2.48, -0.51], "O141": [1.84, -0.75, 1.7], "O153": [-0.83, -0.78, 2.62], "O105": [-0.89, -0.72, -2.62], "O116": [-2.72, 0.01, -0.97], "O117": [2.74, -0.09, -0.92], "O149": [0.44, 1.9, 2.19], "O125": [-1.24, -2.67, -0.45], "O121": [1.44, -2.66, -0.53], "O127": [-2.12, 2.43, -0.42], "Hf139": [-0.78, 3.25, 1.03], "O101": [0.41, 1.88, -2.99], "O145": [-2.22, 1.87, 2.1]}}, "r²SCAN": {"bonds_angstrom": {"N256": {"Hf113": 1.99, "Hf137": 2.0, "Hf133": 2.07}}, "largest_move_of_a_host_atom_angstrom": {"within 5 Å": 0.12, "beyond": 0.05}}}, "electrons": {"HSE06": {"oxide_edges_nearest_the_defect_in_the_clean_stack_eV": {"valence": -4.05, "conduction": 1.64}, "those_edges_as_the_layer_of_defects_shifts_them_eV": {"valence": -3.76, "conduction": 1.93}, "peaks_that_it_adds_in_that_gap": [{"eV": -3.28, "state": "filled", "states_on_the_near_atoms": 2.6, "mostly_on": ["N256"]}, {"eV": -2.7, "state": "filled", "states_on_the_near_atoms": 1.9, "mostly_on": ["N256"]}], "bader_electrons_gained_by_the_electrode": -0.4, "bader_charges": {"N256": -1.7, "Hf113": 2.67, "Hf137": 2.69, "Hf133": 2.7}, "their_changes_from_the_clean_stack": {"Hf113": -0.09, "Hf137": -0.08, "Hf133": -0.07}, "spin_on_the_near_atoms_muB": 0.0, "shift_of_the_oxide's_bands_eV_by_distance_from_that_interface": {"4 Å": 0.18, "8 Å": 0.3, "12 Å": 0.27, "15 Å": 0.18, "17 Å": 0.09}}, "LAK": {"oxide_edges_nearest_the_defect_in_the_clean_stack_eV": {"valence": -3.37, "conduction": 1.43}, "those_edges_as_the_layer_of_defects_shifts_them_eV": {"valence": -3.09, "conduction": 1.72}, "peaks_that_it_adds_in_that_gap": [{"eV": -2.7, "state": "filled", "states_on_the_near_atoms": 2.6, "mostly_on": ["N256"]}, {"eV": -2.15, "state": "filled", "states_on_the_near_atoms": 1.8, "mostly_on": ["N256"]}], "bader_electrons_gained_by_the_electrode": -0.4, "bader_charges": {"N256": -1.72, "Hf113": 2.69, "Hf137": 2.7, "Hf133": 2.72}, "their_changes_from_the_clean_stack": {"Hf113": -0.09, "Hf137": -0.08, "Hf133": -0.06}, "spin_on_the_near_atoms_muB": 0.0, "shift_of_the_oxide's_bands_eV_by_distance_from_that_interface": {"4 Å": 0.18, "8 Å": 0.29, "12 Å": 0.26, "15 Å": 0.18, "17 Å": 0.09}}, "r²SCAN": {"oxide_edges_nearest_the_defect_in_the_clean_stack_eV": {"valence": -3.3, "conduction": 1.29}, "those_edges_as_the_layer_of_defects_shifts_them_eV": {"valence": -3.03, "conduction": 1.56}, "peaks_that_it_adds_in_that_gap": [{"eV": -2.7, "state": "filled", "states_on_the_near_atoms": 3.1, "mostly_on": ["N256"]}, {"eV": -2.14, "state": "filled", "states_on_the_near_atoms": 1.8, "mostly_on": ["N256"]}], "bader_electrons_gained_by_the_electrode": -0.37, "bader_charges": {"N256": -1.67, "Hf113": 2.63, "Hf137": 2.65, "Hf133": 2.66}, "their_changes_from_the_clean_stack": {"Hf113": -0.09, "Hf137": -0.08, "Hf133": -0.06}, "spin_on_the_near_atoms_muB": 0.0, "shift_of_the_oxide's_bands_eV_by_distance_from_that_interface": {"4 Å": 0.17, "8 Å": 0.28, "12 Å": 0.25, "15 Å": 0.17, "17 Å": 0.09}}}, "run_times": ["search of the defect's forms with the learned potential PET-MAD (255 atoms): 96 s on 16 vCPUs (AMD EPYC).", "relaxation with r²SCAN (255 atoms): 154 s on 16 vCPUs (AMD EPYC).", "single point with r²SCAN, 4 runs (255 atoms): 282 to 1,104 s each on 32 vCPUs (AMD EPYC).", "relaxation with r²SCAN, 3 runs (255 atoms): 416 to 788 s each on 32 vCPUs (AMD EPYC, Intel Xeon).", "relaxations with a learned potential, and not DFT (255 atoms): 10 s on one shared H100.", "single point with HSE06, 2 runs (255 atoms): 253 to 277 s each on one H100.", "relaxation with HSE06 (255 atoms): 40 s on one H200.", "single point with HSE06 (255 atoms): 215 s on one H200.", "relaxation with HSE06 (255 atoms): 60 s on one H100.", "single point with LAK, 2 runs (255 atoms): 1,455 to 3,496 s each on 32 vCPUs (AMD EPYC)."]}